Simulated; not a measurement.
{"formula": "Fe2Cl3F", "space_group": "C2/m", "property": "effective masses", "method": {"name": "r²SCAN+U+rVV10 without spin–orbit coupling or phonons, as the bare bands' conductivity masses, averaged over each edge's carriers at 300 K", "program": "The DFT code and BoltzTraP2 26.3.1"}, "notes": ["The layers lie in the bc plane.", "A carrier's mass is the harmonic mean over directions.", "The distance to the next band is the least at one k-point, among the states within 0.1 eV of the edge.", "The moments are held in their order, which a real crystal may have lost at 300 K. Another order, even of nearly the same energy, can halve or double a heavy mass.", "Values are capped at 50 mₑ. A heavier mass is only rough, and the interpolation's noise can make it far too light.", "These masses can depend strongly on the U, and with the same U two codes differed by a quarter in one of our tests. Real carriers in such a crystal may hop as small polarons, which are left out.", "The remaining notes are on the crystal's structure and ground state.", "In our tests on five chlorides and bromides, the gap in r²SCAN with a U was up to 1.5 eV too narrow. We have tested no fluoride, whose gap may be several eV too narrow.", "r²SCAN+U+rVV10 can choose the wrong magnetic order, or give one to a crystal that really has none."], "caution": "Some of these results are doubtful; see the notes after them.", "values": {"electron_mass_mₑ": "over 50", "electron_masses_by_direction_mₑ": {"along b": 22, "normal to the ab plane": "over 50", "along a": "over 50"}, "electron_mass_within_layers_mₑ": 42, "electron_density_of_states_mass_mₑ": 19, "effective_density_of_conduction_states_at_300_K_per_cm3": 2.1e+21, "distance_to_the_next_conduction_band_of_its_spin_eV": 0.0, "hole_mass_mₑ": 27, "hole_masses_by_direction_mₑ": {"along b": 9.6, "along a": "over 50", "normal to the ab plane": "over 50"}, "hole_mass_within_layers_mₑ": 19, "hole_density_of_states_mass_mₑ": 11, "effective_density_of_valence_states_at_300_K_per_cm3": 8.7e+20, "distance_to_the_next_valence_band_of_its_spin_eV": 0.0}, "structure": {"cell": {"a": 15.588, "b": 3.539, "c": 11.551, "beta": 126.31}, "sites": [["Fe", "4i", 0.2238, 0, 0.3527], ["Fe", "4i", 0.274, 0, 0.8909], ["Cl", "4i", 0.1304, 0, 0.919], ["Cl", "4i", 0.146, 0, 0.4838], ["Cl", "4i", 0.3936, 0, 0.8176], ["F", "4i", 0.2852, 0, 0.2364]], "relaxed_in": "r²SCAN+U+rVV10 (U = 2.5 eV on Fe)", "starting_structure": "a calculated one from the Alexandria database"}, "ground_state": {"method": "r²SCAN+U+rVV10", "program": "dft", "energy_above_hull_meV_per_atom": 46, "magnetic_order": "antiferromagnetic"}, "notes_on_the_results": {"notes": ["Electrons: 21.5 mₑ along b, 630 normal to the ab plane and 2500 along a, with a harmonic mean of 62. Within the layers the mass runs from 21.5 mₑ along b to 870 along c, with a harmonic mean of 41.9, or 30.0 with the heavier counted as 50. Their density-of-states mass, with all bands and valleys, is 18.9 mₑ. At the edge's own wavevector, the next band of its spin lies 0.10 eV higher. Among the states within 0.1 eV of the edge, that vertical distance falls to zero.", "Holes: 9.63 mₑ along b, 200 along a and 830 normal to the ab plane, with a harmonic mean of 27.3. Within the layers the mass runs from 9.63 mₑ along b to 410 along c, with a harmonic mean of 18.8, or 16.2 with the heavier counted as 50. Their density-of-states mass, with all bands and valleys, is 10.6 mₑ. At the edge's own wavevector, the next band of its spin lies 0.29 eV lower. Among the states within 0.1 eV of the edge, that vertical distance falls to zero.", "The magnetic cell is twice as large as the crystal's primitive cell. That folds the bands, so the next band can be the same one, brought from another wavevector."], "on_the_method": {"known_error": "We have no test on magnets or on bands as narrow as its electrons' and holes', whose masses depend strongly on the functional and the U, and whose real carriers often hop as small polarons."}}, "run_times": {"this_property": ["r²SCAN+U+rVV10 single point with band energies, 5 runs (24 atoms, 96 k-points, spin-polarised): from 28 s (bands at 1 k-point) to 5.2 min (bands at 320 k-points) on 16 vCPUs (Intel Xeon), summing to 11 min.", "BoltzTraP2, band interpolation and Boltzmann transport (24 atoms, 24 bands, 43 irreducible k-points): 5 s on 4 vCPUs (AMD EPYC).", "Together these used 2.9 vCPU-hours."]}}